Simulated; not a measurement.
{"formula": "PbTiO3", "space_group": "P4mm", "property": "elastic stiffness", "method": {"name": "r²SCAN, from the stresses under strains of about 1% with the atoms relaxed, at 0 K", "program": "dft", "known_error": "In our tests of r²SCAN on semiconductors and insulators without moments, the bulk modulus was typically 6% from the measured one (167 crystals), and the shear modulus 4%, mostly too high (57)."}, "notes": ["The constants are the independent ones, in Voigt's notation, with x along a and y in the plane of a and b.", "The first three moduli are a polycrystal's, as Hill's means of Reuss's and Voigt's bounds, and they give the sound speeds and the Debye temperature. The hydrostatic bulk modulus is a single crystal's, in the limit of zero pressure. The minimum conductivity is Cahill's estimate of what vibrations alone would carry in the same solid fully disordered, at high temperature, and isn't the crystal's.", "An elastically stable crystal can still have unstable vibrations.", "The values leave out spin–orbit coupling.", "The remaining notes are on the crystal's structure and ground state.", "The gap in r²SCAN is typically 20 to 30% too narrow, by our tests."], "caution": "Some of these results are doubtful; see the notes after them.", "structure": {"cell": {"a": 3.842, "c": 4.486}, "sites": [["Pb", "1a", 0, 0, 0], ["Ti", "1b", 0.5, 0.5, 0.4515], ["O", "1b", 0.5, 0.5, 0.8396], ["O", "2c", 0.5, 0, 0.3486]], "relaxed_in": "r²SCAN", "starting_structure": "a measured one from the Crystallography Open Database"}, "values": {"bulk_modulus_GPa": 73.0, "shear_modulus_GPa": 43.9, "young_modulus_GPa": 110, "poisson_ratio": 0.25, "elastically_stable": true, "elastic_constants_GPa": {"C11": 220, "C12": 101, "C13": 65.2, "C33": 45.8, "C44": 51.3, "C66": 103}, "density_g_per_cm3": 7.6, "hydrostatic_bulk_modulus_GPa": 40.7, "bulk_modulus_bounds_GPa": [40.7, 105], "shear_modulus_bounds_GPa": [29.7, 58.1], "universal_anisotropy_index": 6.3, "bulk_over_shear_modulus": 1.66, "young_moduli_along_x_y_z_GPa": [126, 126, 19.2], "linear_compressibilities_along_x_y_z_per_TPa": [-3.15, -3.15, 30.8], "longitudinal_sound_speed_km_per_s": 4.16, "transverse_sound_speed_km_per_s": 2.4, "mean_sound_speed_km_per_s": 2.67, "debye_temperature_K": 336, "minimum_lattice_thermal_conductivity_W_per_m_K": 0.89}, "measured": ["The measured Debye temperature is 337 K, from the low-temperature heat capacity, on polycrystalline samples (Lawless et al., Journal of the Physical Society of Japan, 1983).", "The measured elastic constants are C₁₁ = 235 GPa, C₁₂ = 101 GPa and C₄₄ = 65.1 GPa, at constant electric field, at room temperature, by Brillouin scattering, on a single crystal of one domain (Li et al., Eighth International Meeting on Ferroelectricity, 1993).", "The measured elastic constant C₆₆ is 104 GPa, at room temperature, by Brillouin scattering, on a single crystal of one domain (Li et al., Eighth International Meeting on Ferroelectricity, 1993).", "Crystals usually soften as they warm, so a modulus that is measured at room temperature tends to lie below the true one at 0 K.", "Measured: C11 235 GPa (perovskite, 300 K, Brillouin scattering).", "Measured: C11 235 GPa (single crystal, Brillouin scattering).", "Measured: C12 97 GPa (perovskite, 300 K, Brillouin scattering).", "Measured: C12 101 GPa (single crystal, Brillouin scattering).", "Measured: C13 70 GPa (tetragonal).", "Measured: C13 99 GPa (single crystal, Brillouin scattering).", "Measured: C33 105 GPa (single crystal, Brillouin scattering).", "Measured: C33 70 GPa (single crystal, Brillouin scattering).", "Measured: C44 65 GPa (perovskite, 300 K, Brillouin scattering).", "Measured: C44 69 GPa (tetragonal).", "Measured: C66 104 GPa (tetragonal).", "Measured: Poisson's ratio 0.2 (tetragonal perovskite).", "Measured: Poisson's ratio 0.2 (perovskite, ceramic, approximate).", "Measured: Young's modulus 81 GPa (298 K).", "Measured: bulk modulus 81.56 GPa.", "Measured: bulk modulus 88 GPa (tetragonal perovskite, single crystal, Brillouin light scattering).", "Measured: density 7.96 g/cm³.", "Measured: density 7.78 g/cm³ (ceramic).", "Measured: density 7.94 g/cm³ (tetragonal, calculated from crystal structure)."], "ground_state": {"method": "r²SCAN", "program": "dft", "energy_above_hull_meV_per_atom": 0, "magnetic_order": "none"}, "notes_on_the_results": {"notes": ["The crystal is so anisotropic that its polycrystal's moduli are only a rough guide.", "The remaining notes are on the crystal's structure and ground state.", "Its cell's c ends 8% longer than in the measured structure from which it began, which is beyond the usual error."]}, "run_times": {"this_property": ["r²SCAN relaxation in a fixed cell for the elastic constants, 5 runs (5 atoms, 256 k-points): from 10 s (1 step) to 77 s (6 steps) on 4 vCPUs (AMD EPYC), summing to 4.2 min."]}}